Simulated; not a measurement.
{"formula": "C8H12Cl4FeN6", "space_group": "P-1", "property": "refractive index and optical absorption", "method": {"name": "r²SCAN+rVV10 by independent particles, moved to HSE06's gap, without excitons, local fields, phonons or spin–orbit coupling", "program": "dft", "known_error": "We have no test on magnets, and in our tests on 54 other crystals with direct gaps over 1.2 eV, it missed the refractive index measured below the gap by 3% on average."}, "notes": ["The onsets share the error of HSE06's gap. In our tests on 44 magnetic insulators of 3d metals, HSE06 missed the measured gap, mostly an edge of absorption, by 0.7 eV on average, and was usually too wide.", "The remaining notes are on the crystal's structure and ground state.", "Without a U, the gap in r²SCAN+rVV10 of a compound with moments on an open d shell can be several times too narrow.", "r²SCAN+rVV10 can choose the wrong magnetic order, or give one to a crystal that really has none."], "caution": "Some of these results are doubtful; see the notes after them.", "structure": {"cell": {"a": 7.131, "b": 7.208, "c": 7.864, "alpha": 114.82, "beta": 110.24, "gamma": 97.71}, "sites": [["Fe", "1a", 0, 0, 0], ["C", "2i", 0.2445, 0.3067, 0.4749], ["C", "2i", 0.3789, 0.7676, 0.4704], ["C", "2i", 0.41, 0.4077, 0.67], ["C", "2i", 0.4465, 0.1366, 0.3291], ["N", "2i", 0.1995, 0.8096, 0.4443], ["N", "2i", 0.2637, 0.1701, 0.3034], ["N", "2i", 0.4043, 0.6308, 0.3049], ["H", "2i", 0.0762, 0.7461, 0.3004], ["H", "2i", 0.0948, 0.3348, 0.4495], ["H", "2i", 0.1885, 0.9172, 0.5731], ["H", "2i", 0.2812, 0.5557, 0.1575], ["H", "2i", 0.403, 0.5214, 0.8093], ["H", "2i", 0.4621, 0.0298, 0.1922], ["Cl", "2i", 0.1193, 0.6869, 0.9153], ["Cl", "2i", 0.2176, 0.1506, 0.8728]], "relaxed_in": "r²SCAN+rVV10", "starting_structure": "a measured one from the Crystallography Open Database"}, "values": {"refractive_index_at_long_wavelengths": 2.02, "electronic_permittivity": 4.14, "refractive_index_at_589_nm": 1.34, "refractive_index_at_589_nm_by_polarisation": {"at 64° from a": 0.04, "at 30° from c": 1.84, "at 32° from a": 2.14}, "birefringence_at_long_wavelengths": 0.626, "birefringence_at_589_nm": 2.106, "abbe_number": null, "onset_of_direct_absorption_at_1_per_μm_eV": 1.8, "onset_above_band_gap_eV": 0.05, "onset_of_direct_absorption_at_10_per_μm_eV": 1.8, "direct_absorption_at_589_nm_per_μm": null, "efficiency_of_an_ideal_solar_cell_0.5_μm_thick_by_direct_absorption_percent": 17.5}, "ground_state": {"method": "r²SCAN+rVV10", "program": "dft", "energy_above_hull_meV_per_atom": 159, "magnetic_order": "antiferromagnetic"}, "notes_on_the_results": {"notes": ["Every transition is moved up by 1.05 eV, which makes the least direct gap 1.80 eV, as in HSE06. The band gap in HSE06 is 1.76 eV, and without phonons nothing is absorbed between the two.", "The transition across r²SCAN+rVV10's least direct gap is weak: its Kane energy 2|p|²/m is 0.14 eV, as a mean over polarisations. No transition at that point up to 3.0 eV higher has a mean Kane energy of 1 eV. But absorption is strong just above that gap, so the transition across the least direct gap doesn't describe the edge.", "Some polarisation reaches 1 per μm at 1.80 eV, but from 2.70 to 2.88 eV none does, and only at 3.51 eV do they all. The first polarisation lies at 61° from c and the last nearly perpendicular to the ab plane, 23° apart. In between, the strongest absorption falls back to 0.00 per μm, at 2.82 eV.", "Up to 9 eV, the mean ε₂, smoothed by 0.1 eV, has 6 peaks, of which the lowest in energy and the most prominent are 6.4 at 1.8 eV, 1.4 at 2.4 eV, 3.3 at 4.2 eV and 3.7 at 5.8 eV.", "Light of 589 nm lies above the direct gap, so the index there is the real part of a complex one, which we haven't tested and which can change fast with the wavelength. The mean index doesn't rise from 656 nm to 486, where it is 1.58 and 1.38, so it has no Abbe number.", "The mean indices, the absorption, its onsets and the efficiency are from n and k averaged over the three principal polarisations, whose permittivities are the eigenvalues of the complex tensor. The electronic permittivity is the mean of those eigenvalues in the static limit, and so needn't be the mean index squared. At 589 nm the three polarisations have indices of 0.04, 1.84 and 2.14, and coefficients 4πk/λ of 25, 0.09 and 0.03 per μm. The onsets that are given for single polarisations are for linear ones, which needn't be these. Where the polarisations differ much, a real film or powder can be far from their mean, depending on its grains' size and orientation. For the first polarisation, ε₁ is negative, and a flat face would reflect 94% of the light, so the coefficient says how fast light dies away inside the crystal, and not how much of a beam is absorbed. No mean absorption is given at that wavelength, since at least one polarisation both absorbs and has a negative ε₁, with a reflectance of over 90%, so its coefficient is no fair measure of its absorption. Strong transitions at lower photon energies push at least one polarisation's ε₁ near or below zero there. Local fields and those transitions' lifetimes would move and weaken that resonance, so the values at this wavelength are only rough.", "Sunlight (AM1.5G) offers 20.9 mA/cm² above the band gap of 1.76 eV, of which a film 500 nm thick on a mirror, with no reflection at its front, absorbs 13.2. With only the radiative loss of a perfect absorber with that gap, a film's efficiency would be 17.5%. That is as uncertain as the absorption near the edge.", "At photon energies where a polarisation has a negative ε₁ and an ε₂ under 0.05, it reflects light and hardly absorbs it, so its k counts as zero in the absorption, the onsets and the efficiency. That holds for a uniform film, and for these smeared lines, which have no far tails. Lines with tails could absorb much of that light, and so could a film of very fine grains, unless all three ε₁ are negative. Counting that k would raise the efficiency from 17.5 to 19.9%. Part of the solar current comes from photon energies at which a polarisation has a negative ε₁, and a flat face would reflect over 90% of its light. Leaving those k out would lower the efficiency from 17.5 to 12.1%.", "The shift exceeds the gap that it corrects, so the strength of the absorption near the edge is uncertain. Where that absorption is strong, the index is uncertain too, even at long wavelengths. In a magnet one shift for all transitions is crude, and those within an ion's own shell, which colour many such crystals, are missing."]}, "run_times": {"this_property": ["HSE06 single point with band energies (62 atoms, 12 k-points, bands at 8 k-points, spin-polarised): 60 s on 32 vCPUs (AMD EPYC).", "r²SCAN+rVV10 single point with independent-particle optics (62 atoms, 75 k-points, 282 bands, k·p interpolation between the k-points, spin-polarised): 3.0 min on 16 vCPUs (AMD EPYC).", "r²SCAN+rVV10 single point with independent-particle optics (62 atoms, 75 k-points, 1 k-point for the optics, 85 empty bands, spin-polarised): 2.4 min on 16 vCPUs (AMD EPYC).", "Together these used 2.0 vCPU-hours."]}}